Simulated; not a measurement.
{"formula": "La2Au3Zn6", "space_group": "P-62m", "property": "electric field gradients and quadrupole couplings", "method": {"name": "r²SCAN", "program": "dft", "known_error": "These runs use's own PAW data, which differ from the ground state's."}, "notes": ["The gradients are for atoms at rest. Vzz is the tensor's principal value of largest size. A coupling is the size of eQVzz/h, for the isotope's tabulated quadrupole moment Q (Stone, IAEA, INDC(NDS)-0833, 2021). A site's number counts its element's sites in the structure's order.", "Spin–orbit coupling is left out, which can move the gradients at and beside Au. In our tests it moved some heavy elements' by next to nothing, and Bi's in Bi₂Se₃ by over half."], "caution": "Some of these results are doubtful; see the notes after them.", "values": {"sites": {"La": {"Vzz_1e21_V_per_m2": 1.79, "asymmetry": 0.0, "isotope": "139La", "quadrupole_coupling_size_MHz": 8.91, "highest_NQR_line_MHz": 1.91}, "Au": {"Vzz_1e21_V_per_m2": 29.3, "asymmetry": 0.11, "Vzz_axis": "at right angles to c", "isotope": "197Au", "quadrupole_coupling_size_MHz": 388, "highest_NQR_line_MHz": 194}, "Zn1": {"Vzz_1e21_V_per_m2": -3.33, "asymmetry": 0.96, "isotope": "67Zn", "quadrupole_coupling_size_MHz": 9.84, "highest_NQR_line_MHz": 2.62}, "Zn2": {"Vzz_1e21_V_per_m2": -1.25, "asymmetry": 0.94, "isotope": "67Zn", "quadrupole_coupling_size_MHz": 3.69, "highest_NQR_line_MHz": 0.985}}}, "structure": {"cell": {"a": 7.693, "c": 4.305}, "sites": [["La", "2c", "1/3", "2/3", 0], ["Au", "3g", 0.3925, 0, 0.5], ["Zn", "3f", 0.1886, 0, 0], ["Zn", "3g", 0.7365, 0, 0.5]], "relaxed_in": "r²SCAN", "starting_structure": "a calculated one from the Alexandria database"}, "ground_state": {"method": "r²SCAN", "program": "dft", "energy_above_hull_meV_per_atom": 51, "magnetic_order": "none"}, "notes_on_the_results": {"notes": ["Among the atoms of Au, Vzz lies along 3 different directions.", "By Löwdin's projections in the DFT code, Au's d orbitals hold 9.68 electrons, and dxy + dx²−y² − (dxz + dyz)/2 − dz² is +0.01, with z along the axis of Vzz. These counts move charge from anions to cations, so they compare only between sites with like neighbours, and to about 0.03 electron. A positive imbalance makes Vzz more positive, but uneven p orbitals, which aren't counted, often outweigh it.", "The gradient at Au is less sure than the known error says. Those of linear gold(I) were 11 to 38% too small, and those of square-planar gold(III) up to 1.9 mm/s off, most of all where the measured one is near zero.", "At La, Zn1 and Zn2, a coarser mesh of k-points may change the gradient by up to a quarter, or by 0.04 × 10²¹ V/m² where it is small.", "Where the asymmetry is near 1, Vzz's sign and axis say little."]}, "run_times": {"this_property": ["r²SCAN single point with electric field gradients (11 atoms, 1,215 k-points): 1.8 min on 4 vCPUs (Intel Xeon).", "r²SCAN single point with electric field gradients on a coarser k-mesh as a check (11 atoms, 588 k-points): 71 s on 4 vCPUs (Intel Xeon).", "r²SCAN single point (11 atoms, 588 k-points): 56 s on 4 vCPUs (AMD EPYC).", "Together these used 16 vCPU-minutes."]}}